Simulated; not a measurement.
{"formula": "ScPdZn", "space_group": "Cmcm", "property": "vacancy", "of": {"defect": "Zn vacancy", "charge": 0}, "method": {"name": "r²SCAN supercell, relaxed in a fixed cell", "program": "dft", "known_error": "In 25 pure metals the vacancy's energy was 0.3 eV from the measured one on average and up to 1.1 eV off; no alloy or metallic compound was checked, and of magnetic compounds only two oxides, whose O vacancies were 0.3 and 0.9 eV too high."}, "notes": ["It is in a supercell of 48 atoms that repeats every 10.0 Å.", "In the compound the chemical potential of Zn is at most its element's, and wherever it is lower, the vacancy costs less by as much."], "caution": "The crystal's structure or ground state is in some doubt; see the notes after the results.", "structure": {"cell": {"a": 4.286, "b": 9.104, "c": 5.243}, "sites": [["Sc", "4c", 0, 0.2929, 0.25], ["Pd", "4c", 0, 0.5961, 0.25], ["Zn", "4a", 0, 0, 0]], "relaxed_in": "r²SCAN", "starting_structure": "a calculated one from the Materials Project"}, "values": {"formation_energy_with_its_atom_put_in_its_element_eV": 1.55, "the_same_with_no_atom_moved_eV": 1.59, "element_as": "hcp Zn (space group P6_3/mmc)", "change_of_net_moment_muB": 0.0}, "ground_state": {"method": "r²SCAN", "program": "dft", "energy_above_hull_meV_per_atom": 0, "magnetic_order": "none"}, "notes_on_the_results": {"notes": ["Relaxing moves the nearest atoms: 2 Zn by 0.09 Å inwards; 4 Pd by 0.01 Å inwards; 6 Sc by 0.02 Å inwards on average.", "A learned potential (PET-OMat) gave DFT its first guess, and found no other low minimum by pushing the atoms around this vacancy.", "The remaining notes are on the crystal's structure and ground state.", "Learned potentials relaxed some other structures of this formula and put them higher, and DFT didn't calculate them, so one may still be lower."]}, "run_times": {"this_property": ["The learned potential PET-OMat, relaxations of a supercell with a vacancy (47 atoms, 1 defect position): 25 s on 16 vCPUs (Intel Xeon).", "r²SCAN relaxation in a fixed cell, 2 runs (3×3×3 k-mesh, 4 steps): 16 s (48 atoms) and 31 s (47 atoms) on 16 vCPUs.", "r²SCAN single point, 5 runs: from 26 s (47 atoms, 3×3×3 k-mesh) to 3.4 min (47 atoms, 6×6×6 k-mesh) on 16 vCPUs (Intel Xeon), summing to 8.7 min.", "r²SCAN single point (6 atoms, 216 k-points): 18 s on 4 vCPUs (Intel Xeon).", "Together these used 2.7 vCPU-hours.", "Its runs, timed or not, include those on the perfect crystal, but not any shared ones behind its element's energy."]}}